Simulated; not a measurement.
{"formula": "Zr3TiO8", "space_group": "I-42m", "property": "Seebeck coefficient against doping and temperature", "of": {"carriers": "electrons"}, "method": {"name": "Boltzmann equation at a constant relaxation time, on HSE06's bands with spin–orbit coupling, as our own script fitted them to its levels and r²SCAN's", "program": "The DFT code and BoltzTraP2 26.3.1"}, "notes": ["BoltzTraP2 interpolated the bands from 137 k-points that symmetry leaves distinct, and misses further points near the edges by about 1 meV.", "Each mass is that of one parabolic band with as many electrons and the same conductivity or Seebeck coefficient.", "While one sign of carrier conducts, the coefficient depends on how the relaxation time changes with energy, and not on its length. The second set of values has scattering in proportion to the density of states, which in doped crystals missed measurements by more, nearly always falling short, and sometimes had the wrong sign.", "Doping only moves the Fermi level in the static crystal's bands, which is crude at 10²¹ per cm³. Phonon drag and polarons are left out, and whether the crystal can be so doped or so heated isn't calculated.", "The remaining notes are on the crystal's structure and ground state.", "In a wide-gap oxide of Ti, V, Nb, Ta, Mo or W, the gap in r²SCAN is typically 0 to 15% below the measured edge of absorption, by our tests."], "caution": "Some of these results are doubtful; see the notes after them.", "values": {"net_doping_per_cm3": [1e+18, 1e+19, 1e+20, 1e+21], "seebeck_coefficient_microvolt_per_K": {"300 K": [-718, -520, -322, -137], "600 K": [-788, -589, -391, -196], "900 K": [-822, -623, -425, -227]}, "seebeck_coefficient_with_scattering_by_density_of_states_microvolt_per_K": {"300 K": [-678, -480, -284, -101], "600 K": [-751, -552, -354, -161], "900 K": [-792, -593, -395, -199]}, "seebeck_coefficient_by_axis_microvolt_per_K": {"a": {"300 K": [-718, -520, -322, -136], "600 K": [-785, -587, -389, -193], "900 K": [-818, -620, -422, -224]}, "c": {"300 K": [-746, -549, -355, -225], "600 K": [-922, -724, -526, -329], "900 K": [-930, -732, -533, -330]}}, "conductivity_over_relaxation_time_1e18_per_ohm_m_s": {"300 K": [0.01, 0.1, 1.0, 9.5], "600 K": [0.0084, 0.084, 0.84, 7.9], "900 K": [0.0068, 0.068, 0.67, 6.4]}, "conductivity_over_relaxation_time_by_axis_1e18_per_ohm_m_s": {"a": {"300 K": [0.015, 0.15, 1.5, 14], "600 K": [0.012, 0.12, 1.2, 12], "900 K": [0.0099, 0.099, 0.98, 9.2]}, "c": {"300 K": [0.00023, 0.0023, 0.023, 0.22], "600 K": [0.00042, 0.0042, 0.043, 0.5], "900 K": [0.00061, 0.0061, 0.061, 0.66]}}, "fermi_level_above_the_conduction_band_bottom_eV": {"300 K": [-0.16, -0.1, -0.04, 0.04], "600 K": [-0.37, -0.25, -0.12, 0.01], "900 K": [-0.6, -0.42, -0.24, -0.05]}, "conductivity_mass_in_electron_masses": {"300 K": [2.8, 2.8, 2.8, 3.0], "600 K": [3.3, 3.3, 3.4, 3.6], "900 K": [4.2, 4.2, 4.2, 4.4]}, "seebeck_mass_in_electron_masses": {"300 K": [5.7, 5.7, 5.7, 5.4], "600 K": [4.9, 4.9, 4.9, 4.6], "900 K": [4.2, 4.2, 4.2, 4.0]}, "highest_power_factor_over_relaxation_time_1e10_W_per_m_K2_s": {"300 K": 18, "600 K": 30, "900 K": 33}, "doping_at_that_power_factor_per_cm3": {"300 K": 8e+20, "600 K": 1e+21, "900 K": 1e+21}, "seebeck_coefficient_at_that_power_factor_microvolt_per_K": {"300 K": -156, "600 K": -196, "900 K": -227}, "gap_of_these_bands_eV": 5.13}, "structure": {"cell": {"a": 5.041, "c": 10.462}, "sites": [["Zr", "2a", 0, 0, 0], ["Zr", "4d", 0, 0.5, 0.25], ["Ti", "2b", 0, 0, 0.5], ["O", "8i", 0.2073, 0.2073, 0.1572], ["O", "8i", 0.2222, 0.2222, 0.4085]], "relaxed_in": "r²SCAN", "starting_structure": "a calculated one from the Materials Project"}, "ground_state": {"method": "r²SCAN", "program": "dft", "energy_above_hull_meV_per_atom": 22, "magnetic_order": "none"}, "notes_on_the_results": {"notes": ["The bands are r²SCAN's, corrected by a fit to HSE06's own levels at 44 k-points. Near the edges the fit misses a point that is left out of it by about 4 meV, on average.", "The bands have a gap of 5.13 eV, against a gap of 3.88 eV in r²SCAN with spin–orbit coupling.", "Within 0.3 eV of their bottom, the conduction bands have minima at the zone-boundary point k = (0.5, 0.5, 0) (one valley), at Γ (one valley, 0.01 eV higher), at a point near k = (0.25, 0.25, 1) (4 valleys, with one spin, 0.26 eV higher) and at the zone-boundary point k = (0, 0, 1) (one valley, 0.28 eV higher). Here k is in the reciprocal axes of the conventional cell. Valleys with a barrier of under 15 meV between them count as one. Where the coupling parts the spins, a valley that is named for a point may lie beside it.", "The values without an axis are for grains of all orientations side by side. It can conduct under 5% as well along c as it does at best, so the coefficient there is of little use.", "The highest power factor is sought among the dopings of 10¹⁷ to 10²¹ per cm³ that give the coefficient the carriers' own sign, and leave the Fermi level within 0.5 eV of the gap. At 600 and 900 K it is still rising at one of those limits."], "on_the_method": {"known_error": "In our only tests with gaps over 1 eV in r²SCAN, on three oxides and TiCoSb, whose gaps reach 2.2 eV, it fell short of all 14 measured coefficients, typically by a third."}}, "run_times": {"this_property": ["r²SCAN+SOC single point with band energies, 3 runs (12 atoms, 75 k-points): from 10 s (bands at 14 k-points) to 29 s (bands at 137 k-points) on 16 vCPUs (AMD EPYC), summing to 50 s.", "r²SCAN+SOC single point with band energies (12 atoms, 75 k-points, bands at 8 k-points): 19 s on 4 vCPUs (AMD EPYC).", "Gaussian-process model of a hybrid's correction to the bands, 3 runs: 2 to 3 s each on 4 vCPUs (AMD EPYC), summing to 7 s.", "HSE06+SOC single point with band energies, 2 runs (12 atoms, 32 k-points, light settings): 81 s (bands at 16 k-points) and 2.1 min (bands at 20 k-points) on 16 vCPUs (AMD EPYC).", "BoltzTraP2, band interpolation and Boltzmann transport (12 atoms, 28 bands, 137 irreducible k-points): 17 s on 4 vCPUs (AMD EPYC).", "BoltzTraP2, band interpolation and search for valleys (12 atoms, 28 bands, 137 irreducible k-points): 4 s on 4 vCPUs (AMD EPYC).", "Together these used 72 vCPU-minutes."]}}